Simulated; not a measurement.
{"material": "amorphous Fe₅₂P₂₂Co₁₈B₈", "nominal_atomic_percent": {"B": 8.0, "Co": 18.0, "Fe": 52.0, "P": 22.0}, "how_its_cells_were_made": "The learned potential PET-OMat-S 1.0 cooled 4 melts of about 100 atoms (starting temperature 2500 to 2600 K) at 68 to 73 K/ps, with its pressure corrected to DFT's, to 45% of their starting temperature, and then to 300 K in a few ps. VASP, in r²SCAN at one k-point, with collinear spin from a ferromagnetic start, then relaxed each glass's atoms and volume at 0 K. So fast a quench leaves more disorder than a real glass has, and the composition may really crystallise or unmix.", "cell": "Number 3 of 4. One cell's values scatter about the glass's.", "atoms_in_the_cell": {"B": 8, "Co": 18, "Fe": 52, "P": 22}, "structure": {"method": "A learned potential's quench, relaxed in r²SCAN by VASP.", "cubic_cell_side_angstrom": 10.375, "positions_angstrom": {"B": [[3.9, 0.05, 4.63], [8.12, 0.09, 4.97], [8.06, 6.77, 0.97], [6.55, 5.97, 0.81], [0.94, 1.32, 4.56], [1.72, 2.54, 0.28], [3.17, 9.43, 5.91], [5.11, 9.85, 3.28]], "Co": [[5.18, 6.61, 9.97], [3.52, 3.19, 9.7], [7.88, 0.08, 0.47], [1.13, 2.94, 5.95], [4.95, 5.22, 1.89], [4.7, 8.31, 6.75], [3.01, 5.82, 3.74], [6.15, 9.78, 5.11], [3.24, 9.99, 2.59], [0.17, 3.65, 1.49], [0.55, 8.74, 9.03], [1.52, 0.45, 10.3], [7.37, 1.05, 6.74], [9.03, 5.33, 7.41], [1.59, 4.84, 9.82], [6.33, 8.24, 3.05], [5.34, 10.25, 1.18], [6.52, 7.24, 5.35]], "Fe": [[6.27, 0.4, 9.13], [6.44, 2.55, 1.82], [2.68, 9.15, 7.97], [2.18, 0.84, 6.42], [9.93, 6.2, 1.51], [4.41, 5.86, 5.89], [4.8, 8.86, 9.2], [8.69, 3.44, 5.77], [0.86, 5.3, 5.39], [9.79, 0.97, 5.91], [2.82, 7.43, 9.84], [3.48, 1.6, 1.31], [1.69, 9.82, 4.38], [8.29, 9.08, 6.41], [5.66, 2.73, 8.05], [1.45, 2.48, 8.57], [6.64, 8.32, 0.63], [2.75, 4.62, 7.36], [0.94, 6.67, 7.73], [8.82, 1.9, 1.95], [7.73, 1.88, 4.26], [8.76, 10.32, 8.51], [9.42, 5.4, 3.8], [9.62, 7.19, 5.8], [1.09, 8.64, 1.41], [4.18, 8.29, 4.37], [5.89, 4.29, 10.02], [2.19, 7.43, 5.67], [6.46, 4.76, 6.74], [9.01, 8.29, 10.24], [10.19, 2.92, 3.9], [7.63, 6.28, 9.34], [9.98, 1.9, 10.26], [3.74, 0.77, 9.11], [1.17, 1.4, 2.3], [2.13, 6.34, 1.5], [7.68, 2.3, 9.83], [5.99, 4.17, 4.15], [7.19, 0.07, 2.79], [8.78, 8.42, 2.17], [8.11, 4.47, 0.89], [4.67, 0.7, 6.64], [7.33, 5.99, 2.75], [4.28, 7.79, 1.63], [0.59, 9.11, 6.46], [2.84, 2.03, 4.09], [9.43, 2.41, 7.86], [9.7, 4.31, 9.6], [9.77, 0.09, 3.57], [2.58, 3.84, 1.73], [0.18, 7.7, 3.72], [5.21, 1.51, 3.93]], "P": [[9.98, 10.31, 1.13], [3.23, 6.85, 7.69], [0.66, 0.47, 8.18], [6.14, 2.61, 5.8], [8.21, 8.5, 4.3], [0.69, 6.85, 10.13], [5.22, 6.39, 3.7], [3.43, 2.49, 7.54], [7.63, 4.08, 8.52], [5.75, 6.63, 7.86], [0.56, 4.34, 7.64], [2.39, 7.92, 3.18], [8.04, 3.78, 3.1], [3.2, 9.57, 0.37], [9.09, 7.68, 8.0], [5.33, 2.05, 10.32], [2.93, 4.14, 5.17], [6.42, 9.47, 7.4], [1.07, 5.02, 3.02], [4.45, 3.23, 2.73], [3.67, 5.2, 0.09], [8.03, 5.66, 5.47]]}}, "density": {"method": "The volume that VASP's r²SCAN gave after the learned potential's quench.", "known_error": "Against 31 measured amorphous metals it was 3% high on average, and its root-mean-square error in a change was 9%.", "g_per_cm3": 7.04}}